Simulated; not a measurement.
{"formula": "FrAg3F6", "space_group": "P1", "property": "refractive index and optical absorption", "method": {"name": "r²SCAN by independent particles, moved to HSE06's gap, without excitons, local fields, phonons or spin–orbit coupling", "program": "dft", "known_error": "We have no test on magnets, and in our tests on 54 other crystals with direct gaps over 1.2 eV, it missed the refractive index measured below the gap by 3% on average."}, "notes": ["The onsets share the error of HSE06's gap. We have no test on such magnets, and in our tests on 44 magnetic insulators of 3d metals HSE06 missed the measured gap by 0.7 eV on average.", "The remaining notes are on the crystal's structure and ground state.", "Nearly all the compounds of Fr from which the hull is built are copies of like elements' compounds, so a missing competing phase is likelier than usual.", "r²SCAN can choose the wrong magnetic order, or give one to a crystal that really has none."], "caution": "Some of these results are doubtful; see the notes after them.", "values": {"refractive_index_at_long_wavelengths": 2.23, "electronic_permittivity": 4.95, "refractive_index_at_589_nm": 2.91, "refractive_index_at_589_nm_by_polarisation": {"at 46° from b": 2.16, "at 46° from c": 2.46, "at 44° from a": 3.83}, "birefringence_at_long_wavelengths": 0.775, "birefringence_at_589_nm": 1.676, "abbe_number": null, "onset_of_direct_absorption_at_1_per_μm_eV": 2.24, "onset_above_band_gap_eV": 0.01, "onset_of_direct_absorption_at_10_per_μm_eV": 2.4, "direct_absorption_at_589_nm_per_μm": 0, "efficiency_of_an_ideal_solar_cell_0.5_μm_thick_by_direct_absorption_percent": 17.6}, "structure": {"cell": {"a": 6.138, "b": 6.111, "c": 6.243, "alpha": 118.23, "beta": 92.95, "gamma": 116.47}, "sites": [["Fr", "1a", 0, 0, 0], ["Ag", "1a", 0.2735, 0.5139, 0.7625], ["Ag", "1a", 0.3953, 0.8655, 0.4014], ["Ag", "1a", 0.7604, 0.5165, 0.2646], ["F", "1a", 0.0215, 0.5213, 0.514], ["F", "1a", 0.1356, 0.0666, 0.5137], ["F", "1a", 0.4697, 0.9651, 0.0588], ["F", "1a", 0.5133, 0.5103, 0.014], ["F", "1a", 0.5436, 0.6185, 0.5002], ["F", "1a", 0.9816, 0.4865, 0.023]], "relaxed_in": "r²SCAN", "starting_structure": "a guess, made by putting other elements into another crystal's structure, with its cell estimated from like compounds, by learned potentials and a fit to DFT's volumes"}, "ground_state": {"method": "r²SCAN", "program": "dft", "energy_above_hull_meV_per_atom": 44, "magnetic_order": "antiferromagnetic"}, "notes_on_the_results": {"notes": ["Every transition is moved up by 1.72 eV, which makes the least direct gap 2.23 eV, as in HSE06. That is also its band gap.", "The transition across r²SCAN's least direct gap is weak: its Kane energy 2|p|²/m is 0.03 eV, as a mean over polarisations. No transition at that point up to 3.0 eV higher has a mean Kane energy of 1 eV.", "Some polarisation reaches 1 per μm at 2.23 eV, and at 2.34 eV all of them do, a spread of 0.12 eV. The first polarisation lies at 42° from a and the last at 48° from b, 89° apart.", "Up to 9 eV, the mean ε₂, smoothed by 0.1 eV, has peaks of 14 at 2.7 eV, 0.82 at 5.8 eV and 0.83 at 6.6 eV.", "The mean index rises by 1.2852 from 656 to 486 nm, for an Abbe number of 1.5, which doesn't count, since the crystal absorbs at or near those wavelengths.", "Sunlight (AM1.5G) offers 10.2 mA/cm² above the band gap of 2.23 eV, of which a film 500 nm thick on a mirror, with no reflection at its front, absorbs 9.9. With only the radiative loss of a perfect absorber with that gap, a film's efficiency would be 17.6%. That is as uncertain as the absorption near the edge.", "The shift exceeds the gap that it corrects, so the strength of the absorption near the edge is uncertain. Where that absorption is strong, the index is uncertain too, even at long wavelengths. In a magnet one shift for all transitions is crude, and those within an ion's own shell, which colour many such crystals, are missing.", "The remaining notes are on the crystal's structure and ground state.", "Without a U, the gap in r²SCAN of a compound with moments on an open d shell can be several times too narrow."]}, "run_times": {"this_property": ["HSE06 single point with band energies (20 atoms, 12 k-points, bands at 7 k-points, spin-polarised): 45 s on 32 vCPUs (Intel Xeon).", "r²SCAN single point with independent-particle optics, 2 runs (20 atoms, 256 k-points, spin-polarised): 5.8 min (1 k-point for the optics, 28 empty bands) and 75 min (70 empty bands, k·p interpolation between the k-points) on 16 vCPUs (Intel Xeon).", "Together these used 22 vCPU-hours."]}}